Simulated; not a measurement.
{"material": "HfO2 with La on 6.25% of the cation sites and compensating vacancies on 1.56% of the O sites, as a (111) film at -3% biaxial strain", "series": ["Fluorite oxides with 2 La on cation sites and 1 anion vacancy, in a cell of 32 formula units, as a (111) film at -3% strain: the host changes", "HfO2 with 2 X on cation sites and 1 anion vacancy, in a cell of 32 formula units, as a (111) film at -3% strain: the element X changes", "HfO2 with 2 La on cation sites and 1 anion vacancy, in a cell of 32 formula units, as a (111) film: the strain changes"], "method": "Plane-wave PAW DFT in our DFT code, with static nuclei, in a neutral periodic cell of 32 formula units, Hf30La2O63. Structures were searched with the learned potential PET-MAD, which also proposed the steps, and relaxed on r²SCAN+rVV10's forces at the k-point (¼, ¼, ¼). Values in r²SCAN, PBEsol and LDA are each relaxed again in that functional, on its own lattice, and HSE06's are single points on the r²SCAN+rVV10 structures. Energies, gaps and charges are taken on four k-points that include Γ, after a search for lower electronic states, which also tries spin in the main method, and in the others if the gap is narrow. A gap is between the last filled and the first empty level there, a defect's included. The smooth cutoff is centred at 570 eV, or 510 eV in HSE06. The film is a bulk cell with no surfaces, whose plane is held at this strain from the same composition's stress-free polar phase (positive is tensile). It can stretch and shear out of that plane. The polar phase's long axis is a, its polar and spacer layers alternate along b, and its polar axis is c. Space groups are those of the pure oxides. The starting state was tested for a plateau by relaxing its atoms further, towards 0.001 eV/Å, and then its cell if they moved, and any fall of over 0.5 meV per formula unit was kept. The reversed states and any minimum on a route weren't tested so. The cations are in one fixed quasi-random arrangement. Coordinations are Hoppe's effective ones, with their weighted bond lengths. The dopants' and vacancies' sites aren't searched again in the reversed state, so it can differ in energy. Uniform reversal is a climbing elastic band on which the rows of anions along c are held in step, as is the ions' net shift along a and b. The atoms are otherwise free. A barrier is its top over the starting state. That top wasn't tested for a second unstable direction, so a lower way may lie beside it. The polarisation is half the charge that a reversal moves along c, by Berry phases. Those phases, and the images' and the reversed state's energies, are at (¼, ¼, ¼). The steepest slope is the field along c at which the band's own path would run downhill throughout. Nothing is relaxed in a field, so it only estimates the intrinsic coercive field. Real films switch by nuclei and moving walls, at lower fields. The free path holds no atoms, and its barrier depends on the cell's size. It was searched with PET-MAD, on which its way between the saddles rests. The other methods have only the saddle that is highest in the main one.", "known_errors": ["The checks against measurements give mean differences, for r²SCAN+rVV10 unless another method is named. Our marks were set beforehand. A value's is in brackets, and changes between compositions or stresses have to be within 50% of their size, with 80% going the right way.", "The polarisation by the tetragonal route, against spontaneous ones inferred from Y-doped HfO2 films: 12% off on 3 values (mark 20%). This met our marks.", "That polarisation, against √3 times the remanent one of (111) HfO2 films with Ce, Y or Zr: 2.1 times as large on 5 values (mark 20%); the changes are 46% off; 2 of 2 go the right way. This missed our marks. A remanent value counts only the part of a film that is polar and switches.", "The steepest slope of a uniform reversal's energy against its polarisation, on the route where it's least, against the coercive fields along c of (111) HfO2 films with Ce, Y or Zr: 7.7 times as large on 5 values (mark 50%). This missed our marks. Films switch by nuclei and moving walls.", "Barriers have no measured values. Other dopants weren't checked, nor the effects of vacancies or strain.", "VASP's r²SCAN+rVV10 differs by 4% on 22 barriers (of 74 meV per formula unit on average).", "In undoped crystals, on 24 barriers (of 106 meV per formula unit on average), the differences from the RPA are 5% for r²SCAN+rVV10, 7% for r²SCAN, 5% for PBEsol, 9% for LDA and 12% for HSE06.", "The free path is searched twice, the second time harder, and the lower sound one is kept. ", "Our DFT code warns that the Berry phases' mesh is coarse, but 2×2×4 k-points changed 15 polarisations by 0.3% at most.", "Another quasi-random arrangement of the dopants changed 48 uniform barriers by 11% on average, and 37 meV per formula unit at most."], "starting_state": {"r²SCAN+rVV10": {"a_b_c_A": [5.198, 5.001, 5.065], "angles_deg": [87.3, 87.6, 87.8], "volume_per_cation_site_A3": 32.83, "by_element": {"La": {"coordination": 6.9, "bond_A": 2.387, "bader_charge_e": 2.13}, "Hf": {"coordination": 6.6, "bond_A": 2.107, "bader_charge_e": 2.71}, "O": {"coordination": 3.3, "bond_A": 2.111, "bader_charge_e": -1.36}}, "mean_anion_shifts_from_fluorite_A": {"tetragonal_along_a": 0.346, "polar_along_c": 0.278, "antipolar_along_c": 0.274}, "mean_stress_in_the_plane_GPa": -12.2}, "gap_eV": {"r²SCAN+rVV10": 4.12, "HSE06": 5.23}}, "uniform_reversal": {"by the tetragonal structure": {"motion": "The threefold oxygens go back through their fluorite sites, and the same layers end polar.", "no_band_to_a_reversed_state": "In r²SCAN+rVV10 the reversed state relaxed to a structure nearer to the tetragonal phase. It ended 0.31 Å rms from the pure tetragonal phase, with 1 atom over 0.7 Å from its sites, and 16% of the way to the polar phase.", "HSE06_along_the_band": {"about": "The r²SCAN+rVV10 top is image 3, where the start is 0. HSE06 was run on each inner image whose r²SCAN+rVV10 energy over the start is positive and exceeds 80% of HSE06's at that top, and its highest counts as its top. Its own path wasn't relaxed.", "energy_by_image_meV_per_formula_unit": {"2": 7.9, "3": 9.4, "4": -9.0}}, "r²SCAN+rVV10": {"tetragonal_minimum": "a distorted one, in which only 4% of the Hf and Zr that could have eight bonds keep them", "anions'_mean_travel_against_the_cations_A": 0.173, "effective_charge_of_an_anion_over_that_travel_e": -1.97, "images": {"charge_switched_uC_per_cm2": [0.0, 5.4, 10.8, 16.7, 24.8, 29.9, 32.7], "energy_meV_per_formula_unit": [0.0, 6.5, 17.4, 22.4, 11.0, -12.4, -24.3], "largest_force_left_eV_per_A": 0.04}}, "top": {"r²SCAN+rVV10": {"a_b_c_A": [5.216, 5.046, 5.106], "angles_deg": [86.4, 86.9, 87.1], "volume_per_cation_site_A3": 33.45, "by_element": {"La": {"coordination": 7.1, "bond_A": 2.395, "bader_charge_e": 2.14}, "Hf": {"coordination": 6.3, "bond_A": 2.105, "bader_charge_e": 2.72}, "O": {"coordination": 3.2, "bond_A": 2.112, "bader_charge_e": -1.36}}, "mean_anion_shifts_from_fluorite_A": {"tetragonal_along_a": 0.339, "polar_along_c": 0.186, "antipolar_along_c": 0.167}, "mean_stress_in_the_plane_GPa": -8.1}, "gap_eV": {"r²SCAN+rVV10": 4.54, "HSE06": 5.67}}}, "with the layers changing roles": {"motion": "The spacer layers turn polar as the polar ones turn into spacers. Halfway is the Pbcn structure, or the tetragonal one where the antipolar shift vanishes.", "barrier_meV_per_formula_unit": {"r²SCAN+rVV10": 60.4, "r²SCAN": 57.0, "PBEsol": 53.9, "LDA": 54.6, "HSE06": 49.2}, "polarisation_uC_per_cm2": {"r²SCAN+rVV10": 53.1, "r²SCAN": 50.4, "PBEsol": 52.4, "LDA": 54.8}, "steepest_slope_as_a_field_there_and_back_MV_per_cm": {"r²SCAN+rVV10": [8.1, 7.5], "r²SCAN": [8.5, 6.6], "PBEsol": [8.3, 6.3], "LDA": [9.1, 6.6]}, "reversed_state's_energy_meV_per_formula_unit": {"r²SCAN+rVV10": 36.0, "r²SCAN": 36.8, "PBEsol": 34.8, "LDA": 35.6}, "antipolar_shift_near_halfway_A": {"r²SCAN+rVV10": 0.06, "r²SCAN": 0.07, "PBEsol": 0.06, "LDA": 0.04}, "r²SCAN+rVV10": {"polarisation_normal_to_the_film_uC_per_cm2": 32.0, "anions'_mean_travel_against_the_cations_A": 0.565, "effective_charge_of_an_anion_over_that_travel_e": -1.95, "images": {"charge_switched_uC_per_cm2": [0.0, 8.8, 19.8, 29.8, 36.1, 42.3, 46.3, 55.3, 67.9, 81.1, 89.1, 97.5, 106.1], "energy_meV_per_formula_unit": [0.0, 7.7, 16.7, 19.3, 18.3, 18.5, 21.9, 29.8, 50.5, 60.6, 56.4, 45.0, 36.0], "largest_force_left_eV_per_A": 0.05}}, "top": {"r²SCAN+rVV10": {"a_b_c_A": [5.218, 5.038, 5.068], "angles_deg": [86.9, 87.3, 87.1], "volume_per_cation_site_A3": 33.19, "by_element": {"La": {"coordination": 7.0, "bond_A": 2.367, "bader_charge_e": 2.12}, "Hf": {"coordination": 6.3, "bond_A": 2.106, "bader_charge_e": 2.72}, "O": {"coordination": 3.2, "bond_A": 2.115, "bader_charge_e": -1.36}}, "mean_anion_shifts_from_fluorite_A": {"tetragonal_along_a": 0.295, "polar_along_c": -0.148, "antipolar_along_c": 0.149}, "mean_stress_in_the_plane_GPa": -10.2}, "gap_eV": {"r²SCAN+rVV10": 4.05, "HSE06": 5.13}}}, "across the cation planes": {"motion": "The threefold oxygens go on through a plane of cations, by the Pbcm structure. That moves charge the opposite way to the other two routes.", "barrier_meV_per_formula_unit": {"r²SCAN+rVV10": 126.5, "r²SCAN": 145.5, "PBEsol": 129.7, "LDA": 123.4, "HSE06": 152.7}, "polarisation_uC_per_cm2": {"r²SCAN+rVV10": 63.0, "r²SCAN": 65.8, "PBEsol": 63.9, "LDA": 63.5}, "steepest_slope_as_a_field_there_and_back_MV_per_cm": {"r²SCAN+rVV10": [14.1, 15.8], "r²SCAN": [15.3, 16.9], "PBEsol": [14.3, 16.1], "LDA": [14.6, 16.7]}, "reversed_state's_energy_meV_per_formula_unit": {"r²SCAN+rVV10": 14.5, "r²SCAN": 18.1, "PBEsol": 16.4, "LDA": 14.3}, "r²SCAN+rVV10": {"polarisation_normal_to_the_film_uC_per_cm2": 38.1, "anions'_mean_travel_against_the_cations_A": 0.642, "effective_charge_of_an_anion_over_that_travel_e": -2.04, "images": {"charge_switched_uC_per_cm2": [0.0, 5.1, 14.3, 27.4, 45.7, 66.2, 82.3, 97.0, 109.4, 119.2, 126.0], "energy_meV_per_formula_unit": [0.0, 3.8, 25.8, 62.3, 106.5, 126.7, 115.7, 86.6, 48.6, 21.9, 14.5], "largest_force_left_eV_per_A": 0.06}}, "top": {"r²SCAN+rVV10": {"a_b_c_A": [5.204, 4.967, 5.0], "angles_deg": [88.4, 88.2, 88.1], "volume_per_cation_site_A3": 32.26, "by_element": {"La": {"coordination": 6.6, "bond_A": 2.392, "bader_charge_e": 2.12}, "Hf": {"coordination": 6.2, "bond_A": 2.102, "bader_charge_e": 2.71}, "O": {"coordination": 3.1, "bond_A": 2.099, "bader_charge_e": -1.35}}, "mean_anion_shifts_from_fluorite_A": {"tetragonal_along_a": 0.362, "polar_along_c": 0.611, "antipolar_along_c": 0.615}, "mean_stress_in_the_plane_GPa": -9.4}, "gap_eV": {"r²SCAN+rVV10": 3.74, "HSE06": 4.81}}}}, "easiest_uniform_route": {"r²SCAN+rVV10": "with the layers changing roles", "r²SCAN": "with the layers changing roles", "PBEsol": "with the layers changing roles", "LDA": "with the layers changing roles", "HSE06": "with the layers changing roles"}, "lowest_free_path_found": {"search": "PET-MAD relaxed 8 paths, towards 2 reversed states. The one that was kept, by its r²SCAN+rVV10 top, began as the route across the cation planes, taken by single rows of oxygen. It has 10 high summits in PET-MAD, of which r²SCAN+rVV10 refined 1.", "barrier_meV_per_formula_unit": {"r²SCAN+rVV10": 22.2, "r²SCAN": 26.1, "PBEsol": 22.2, "LDA": 21.0, "HSE06": 27.5}, "PET-MAD": {"deepest_well_on_the_way_under_both_polar_states_meV_per_formula_unit": 13}, "r²SCAN+rVV10": {"barrier_eV_per_cell": 0.71, "barrier_over_the_lowest_uniform_one": 0.37, "rows_of_oxygen_at_the_top": {"under a fifth of the way": 4, "on their way": 4, "over four fifths of the way": 0}}, "top": {"r²SCAN+rVV10": {"a_b_c_A": [5.165, 5.017, 5.075], "angles_deg": [87.1, 87.8, 88.0], "volume_per_cation_site_A3": 32.79, "by_element": {"La": {"coordination": 6.2, "bond_A": 2.355, "bader_charge_e": 2.11}, "Hf": {"coordination": 6.6, "bond_A": 2.112, "bader_charge_e": 2.71}, "O": {"coordination": 3.3, "bond_A": 2.115, "bader_charge_e": -1.36}}, "mean_anion_shifts_from_fluorite_A": {"tetragonal_along_a": 0.338, "polar_along_c": 0.509, "antipolar_along_c": 0.513}, "mean_stress_in_the_plane_GPa": -10.1}, "gap_eV": {"r²SCAN+rVV10": 3.78, "HSE06": 4.83}}}, "changes": {"from": "HfO2 with La on 6.25% of the cation sites and compensating vacancies on 1.56% of the O sites, as a (111) film at 0% biaxial strain", "the barrier to uniform reversal with the layers changing roles, in meV per formula unit": "Not compared, as the two cases' bands pass by different structures halfway.", "the barrier to uniform reversal across the cation planes, in meV per formula unit": {"r²SCAN+rVV10": -27.0, "r²SCAN": -18.9, "PBEsol": -23.3, "LDA": -28.0, "HSE06": -25.5, "methods_agree_on_the_sign": "yes"}, "the barrier on the lowest free path found, in meV per formula unit": {"HSE06": -2.0, "methods_agree_on_the_sign": "too close to tell among these, but there is no value in r²SCAN, PBEsol and LDA", "note": "In the other case the free path's top may not be its true saddle. The two paths lead to different reversed states, by different routes, which the methods can rank differently."}, "the polarisation that reverses across the cation planes, in μC/cm²": {"r²SCAN+rVV10": -3.4, "r²SCAN": -1.9, "PBEsol": -2.6, "LDA": -2.7, "methods_agree_on_the_sign": "yes"}}, "r²SCAN+rVV10_structure_at_the_top_with_the_layers_changing_roles": {"cell_A": [[10.429, 0.287, 0.256], [0.218, 10.071, 0.256], [0.218, 0.287, 10.131]], "fractional_positions": {"La": "0.0017 0.9978 0.0259; 0.2470 0.4977 0.2688", "Hf": "0.0094 0.9949 0.5259; 0.9805 0.2611 0.2812; 0.9876 0.2610 0.7763; 0.0070 0.4994 0.0242; 0.0138 0.4880 0.5297; 0.9809 0.7539 0.2766; 0.9852 0.7542 0.7690; 0.2403 0.9996 0.2877; 0.2458 0.9984 0.7729; 0.2427 0.2352 0.0056; 0.2666 0.2585 0.5331; 0.2430 0.5066 0.7813; 0.2626 0.7645 0.0338; 0.2637 0.7594 0.5333; 0.5033 0.0048 0.0249; 0.5129 0.9915 0.5340; 0.4969 0.2419 0.2765; 0.4905 0.2591 0.7802; 0.5101 0.5125 0.0104; 0.5102 0.4907 0.5280; 0.4887 0.7613 0.2775; 0.4855 0.7557 0.7728; 0.7439 0.0078 0.2834; 0.7450 0.0028 0.7832; 0.7546 0.2651 0.0331; 0.7635 0.2612 0.5364; 0.7367 0.5078 0.2827; 0.7502 0.5090 0.7773; 0.7563 0.7624 0.0326; 0.7627 0.7613 0.5321", "O": "0.1685 0.1008 0.1262; 0.0727 0.1018 0.3612; 0.1726 0.0987 0.6069; 0.1135 0.1335 0.8674; 0.1026 0.3558 0.1454; 0.1298 0.3497 0.4129; 0.1163 0.3631 0.6574; 0.1412 0.3760 0.8996; 0.1601 0.6031 0.0909; 0.0740 0.6097 0.3783; 0.1655 0.6065 0.6199; 0.0787 0.6071 0.8618; 0.1203 0.8455 0.1639; 0.1437 0.8683 0.4103; 0.1090 0.8668 0.6540; 0.1514 0.8622 0.8919; 0.4042 0.1797 0.1188; 0.3287 0.1512 0.3697; 0.4184 0.1434 0.6324; 0.3510 0.1284 0.8766; 0.4032 0.3777 0.4038; 0.3602 0.3885 0.6555; 0.3888 0.3830 0.9187; 0.4090 0.6420 0.1296; 0.3333 0.6628 0.3776; 0.4153 0.6412 0.6302; 0.3415 0.6389 0.8801; 0.3592 0.8986 0.1502; 0.3967 0.8972 0.4035; 0.3622 0.8856 0.6501; 0.3958 0.8838 0.9026; 0.6462 0.1255 0.1370; 0.5844 0.1041 0.3816; 0.6677 0.1059 0.6229; 0.5957 0.1238 0.8814; 0.5798 0.3812 0.1496; 0.6465 0.3637 0.4000; 0.6110 0.3618 0.6515; 0.6427 0.3801 0.8978; 0.6562 0.6175 0.1249; 0.5756 0.6070 0.3740; 0.6645 0.6054 0.6185; 0.5960 0.6248 0.8726; 0.6023 0.8778 0.1517; 0.6429 0.8657 0.4033; 0.6135 0.8630 0.6572; 0.6384 0.8807 0.9074; 0.8899 0.1551 0.1431; 0.8273 0.1490 0.3836; 0.9223 0.1500 0.6264; 0.8385 0.1457 0.8788; 0.8439 0.3973 0.1483; 0.8886 0.3975 0.4027; 0.8616 0.3899 0.6522; 0.8925 0.3869 0.9027; 0.9133 0.6489 0.1237; 0.8197 0.6545 0.3697; 0.9120 0.6429 0.6250; 0.8328 0.6428 0.8788; 0.8427 0.8815 0.1595; 0.8937 0.8908 0.4014; 0.8576 0.8929 0.6456; 0.8822 0.8783 0.8908"}}, "run_times": ["tighter r²SCAN+rVV10 relaxations of the phases in our DFT code, 6 runs (95 atoms): 83 to 163 s each on 8 vCPUs (AMD EPYC 9755, Intel Xeon, Intel Xeon 6975P-C).", "one route's r²SCAN+rVV10 relaxations and elastic bands in our DFT code, with starts and steps from PET-MAD, 3 runs (95 atoms): 1,062 to 1,107 s each on 8 vCPUs (AMD EPYC 9755, Intel Xeon 6975P-C).", "a search for paths with PET-MAD, and its r²SCAN+rVV10 saddles in our DFT code, 2 runs (95 atoms): 1,079 to 1,644 s each on 16 vCPUs (Intel Xeon 6975P-C, Intel Xeon Platinum 8488C).", "r²SCAN+rVV10 single points in our DFT code, with a search for lower electronic states and Bader charges (95 atoms): 2,653 s on 8 vCPUs (AMD EPYC 9755).", "the phases, bands and saddle relaxed again in r²SCAN, in our DFT code, with steps from PET-MAD (95 atoms): 1,835 s on 8 vCPUs (AMD EPYC 9755).", "tighter r²SCAN relaxations of the phases in our DFT code (95 atoms): 305 s on 8 vCPUs (AMD EPYC 9755).", "r²SCAN single points in our DFT code, with a search for lower electronic states (95 atoms): 786 s on 8 vCPUs (AMD EPYC 9755).", "the phases, bands and saddle relaxed again in PBEsol, in our DFT code, with steps from PET-MAD (95 atoms): 1,271 s on 8 vCPUs (AMD EPYC 9755).", "tighter PBEsol relaxations of the phases in our DFT code (95 atoms): 250 s on 8 vCPUs (AMD EPYC 9755).", "PBEsol single points in our DFT code, with a search for lower electronic states (95 atoms): 262 s on 8 vCPUs (AMD EPYC 9755).", "the phases, bands and saddle relaxed again in LDA, in our DFT code, with steps from PET-MAD (95 atoms): 1,505 s on 8 vCPUs (AMD EPYC 9755).", "tighter LDA relaxations of the phases in our DFT code (95 atoms): 249 s on 8 vCPUs (AMD EPYC 9755).", "LDA single points in our DFT code, with a search for lower electronic states (95 atoms): 183 s on 8 vCPUs (AMD EPYC 9755).", "HSE06 single points in our DFT code, with a search for lower electronic states, 2 runs (95 atoms): 32 to 80 s each on one H100.", "r²SCAN+rVV10 single points in our DFT code, with a search for lower electronic states and Berry phases (95 atoms): 2,251 s on 8 vCPUs (AMD EPYC 9755).", "r²SCAN single points in our DFT code, with a search for lower electronic states and Berry phases (95 atoms): 1,574 s on 8 vCPUs (AMD EPYC 9755).", "PBEsol single points in our DFT code, with a search for lower electronic states and Berry phases (95 atoms): 562 s on 8 vCPUs (AMD EPYC 9755).", "LDA single points in our DFT code, with a search for lower electronic states and Berry phases (95 atoms): 477 s on 8 vCPUs (AMD EPYC 9755)."]}